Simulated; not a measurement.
{"formula": "FeMoO4Cl", "space_group": "P4/nmm", "property": "magnetic ground state among collinear orders", "method": {"name": "r²SCAN+U (U = 2.5 eV on Fe and 2.7 eV on Mo)", "program": "dft", "known_error": "On oxides and halides with a U in our tests, it told rightly whether a magnet has a net moment or is an antiferromagnet in 158 of 184, missed measured ordered moments by 0.3 μB on average, and gave an order to 10 of 11 that really have none. Its competing phases and elements may have used one too. Put on one zero, their energies agreed within 0.13 meV per atom in nine of ten, but about one magnetic run in fifty ended in another state."}, "notes": ["The moments are spins alone, and a site's is that within a sphere whose radius is about 0.4 of its atom's shortest bond.", "In our tests on oxides, the gap in r²SCAN with a U missed measured ones by 0.5 eV on average, and was about as often too wide as too narrow."], "caution": "Some of these results are doubtful; see the notes after them.", "structure": {"origin_choice": 2, "cell": {"a": 6.712, "c": 5.276}, "sites": [["Fe", "2c", 0.25, 0.25, 0.2674], ["Mo", "2a", 0.75, 0.25, 0], ["O", "8i", 0.25, 0.5367, 0.1951], ["Cl", "2c", 0.25, 0.25, 0.6925]], "relaxed_in": "r²SCAN+U (U = 2.5 eV on Fe and 2.7 eV on Mo)", "starting_structure": "a measured one from the Crystallography Open Database"}, "values": {"magnetic_order": "antiferromagnetic", "kind_of_order_is_decided_in_this_method": true, "net_moment_μB_per_formula_unit": 0.0, "site_moments_μB": {"Fe": [3.93, -3.93], "O": [0.06, -0.06], "Cl": [0.13, -0.13]}, "list_of_orders": [{"order": "the ground state's order (spins opposed in half of the Fe–Fe pairs at 5.34 Å, all at 5.39 Å and all at 6.69 Å)", "energy_meV_per_magnetic_atom": -15.9}, {"order": "spins opposed in half of the Fe–Fe pairs at 5.34 Å, all at 5.39 Å and half at 6.69 Å", "energy_meV_per_magnetic_atom": -13.5}, {"order": "spins opposed in none of the Fe–Fe pairs at 5.34 Å, all at 5.39 Å and none at 6.69 Å", "energy_meV_per_magnetic_atom": -11.5}, {"order": "spins opposed in all of the Fe–Fe pairs at 5.34 Å, all at 5.39 Å and none at 6.69 Å", "energy_meV_per_magnetic_atom": -10.3}, {"order": "parallel spins", "energy_meV_per_magnetic_atom": 0}]}, "measured": ["The measured magnetic order is antiferromagnetic (Torardi et al., Journal of Solid State Chemistry, 1984).", "A real order can be non-collinear, or repeat over a longer distance than any of the few arrangements that are calculated."], "ground_state": {"method": "r²SCAN+U", "program": "dft", "energy_above_hull_meV_per_atom": 0}, "notes_on_the_results": {"notes": ["By their coarse meshes of k-points, the list's energies can be several meV off.", "Spins are opposed in all of the Fe–Fe pairs at 5.28 Å and in half at 5.34 Å. The spins form (111) layers 1.6 to 1.9 Å apart, two up and two down.", "This is the lowest state found from nine collinear starts. The list's distances and energies, per Fe, are from rougher runs with fewer k-points, on the structure relaxed from parallel spins. With the two compared states relaxed and with the full k-points, this state lies 18.9 meV per Fe below parallel spins. The list leaves out further states, from −6.3 up."]}}